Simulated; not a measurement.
{"formula": "Ba2Sr3Ca7", "space_group": "P2/m", "property": "orbital make-up of the electronic states", "method": {"name": "r²SCAN, with Löwdin's projections of the states", "program": "our DFT code", "known_error": "In our tests on 61 crystals, our DFT code and VASP agreed within 0.05 eV on a centre and 1 point on a share nine times in ten, but another choice of orbitals often changes a share by 10 to 60% of itself, and typically moves a centre by 0.1 eV, or by 0.3 for an early metal's d and 0.7 for a metal's p."}, "notes": ["Our DFT code projects the states on free atoms' orbitals, made orthogonal by Löwdin's method, and our own script averages over energy, so counts and shares are approximate."], "caution": "Some of these results are doubtful; see the notes after them.", "structure": {"cell": {"a": 6.63, "b": 4.121, "c": 22.56, "beta": 93.56}, "sites": [["Ba", "2m", 0.2085, 0, 0.2877], ["Sr", "1a", 0, 0, 0], ["Sr", "2n", 0.2721, 0.5, 0.6201], ["Ca", "1e", 0.5, 0.5, 0], ["Ca", "2m", 0.2418, 0, 0.4581], ["Ca", "2m", 0.3213, 0, 0.836], ["Ca", "2n", 0.1776, 0.5, 0.1369]], "relaxed_in": "r²SCAN", "starting_structure": "a calculated one from the Alexandria database"}, "values": {"filled_shells": null, "shares_at_the_fermi_level_percent": null}, "ground_state": {"method": "r²SCAN", "program": "our DFT code", "energy_above_hull_meV_per_atom": 88, "magnetic_order": "ferromagnetic", "kind_of_order_is_decided_in_this_method": false}, "notes_on_the_results": {"notes": ["A run for this analysis departs from the ground state's: a moment differs by 1.30 μB. So one of the two isn't converged, or they are in different states. For that reason its figures, which follow, don't count as the crystal's values. Filled states per atom, of the shells that this analysis covers, with their centre, and in brackets their mean energies around the 10% and the 90% mark: Ba 5p, 6.0 electrons at −14.60 eV (−14.78 to −14.48). Energies are from the Fermi level, and states are counted down to −17 eV. A shell may have gaps between its marks, and a little weight in a distant band can pull either one far out.", "A run for this analysis departs from the ground state's: a moment differs by 1.30 μB. So one of the two isn't converged, or they are in different states. For that reason its figures, which follow, don't count as the crystal's values. States at the Fermi level, per eV and per atom of each element: Ba 5d 1.122, Sr 4d 0.830 and Ca 3d 0.533. So the states there are 21% Ba 5d, 23% Sr 4d, 35% Ca 3d and 20% in other orbitals. The d shells of Ba, Sr and Ca are wide enough to take in part of their neighbours' states, so their shares can be too high. All the states, of both spins, per eV and atom: 0.887 at the Fermi level. Below it they average 1.035 over 0.3 eV and 0.867 over 1.5 eV, and above it 0.942 and 1.522. Within 1.5 eV of the Fermi level, and averaged over about 0.1 eV, that density is highest (1.85) at +0.65 eV. It is lowest (0.59) at the lower end of that range.", "The remaining notes are on the crystal's structure and ground state.", "The magnetic order is undecided, since no order with opposed spins was tried. DFT often gives a metal weak moments that the real one lacks, so this one's may not be real."]}, "run_times": {"this_property": ["Our DFT code, r²SCAN single point with density of states, 4 runs (12 atoms, 162 k-points, 480-point k-mesh for the density of states, spin-polarised): 5.7 to 18 min each on 16 vCPUs (AMD EPYC), summing to 46 min.", "Our DFT code, r²SCAN single point with density of states, 2 runs (12 atoms, 312 k-points, 480-point k-mesh for the density of states, spin-polarised): 22 to 34 min each on 32 vCPUs (Intel Xeon).", "Together these used 42 vCPU-hours.", "Of these, the runs added for the analysis of the shells (methods run: r²SCAN) used 18 vCPU-hours.", "Of these, the runs added for the analysis of the Fermi level (methods run: r²SCAN) used 24 vCPU-hours.", "A calculation may also rest on runs that weren't added for it."]}}